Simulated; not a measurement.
{"formula": "Pb3SbCl3", "space_group": "P2_1/m", "property": "electric field gradients and quadrupole couplings", "method": {"name": "r²SCAN+rVV10", "program": "dft", "known_error": "In our tests on 74 crystals, 83 quadrupole couplings of various elements lay typically 10% from the measured ones, and within 25% four times in five, though small ones can be far off."}, "notes": ["The gradients are for atoms at rest. Vzz is the tensor's principal value of largest size. A coupling is the size of eQVzz/h, for the isotope's tabulated quadrupole moment Q (Stone, IAEA, INDC(NDS)-0833, 2021). A site's number counts its element's sites in the structure's order.", "Spin–orbit coupling is left out, which can move the gradients at and beside Pb and Sb. In our tests it moved some heavy elements' by next to nothing, and Bi's in Bi₂Se₃ by over half.", "We haven't compared a gradient at Pb1, Pb2 and Pb3 with measurement, so the known error doesn't cover it.", "The remaining notes are on the crystal's structure and ground state.", "The ground state's two gaps alone don't show whether spin–orbit coupling has inverted the bands.", "Without spin–orbit coupling, the gap in r²SCAN+rVV10 of a compound of Pb, Bi or Po can be far wider than the real one, as it is in PbTe and Bi₂Te₃.", "With spin–orbit coupling a gap in r²SCAN+rVV10 is usually too narrow, unless the bands are inverted, so it needn't be nearer the real one than the gap without."], "values": {"sites": {"Pb1": {"Vzz_1e21_V_per_m2": 9.83, "asymmetry": 0.3}, "Pb2": {"Vzz_1e21_V_per_m2": -42.5, "asymmetry": 0.2}, "Pb3": {"Vzz_1e21_V_per_m2": 38.7, "asymmetry": 0.13}, "Sb": {"Vzz_1e21_V_per_m2": -3.71, "asymmetry": 0.76, "isotope": "121Sb", "quadrupole_coupling_size_MHz": 48.7, "highest_NQR_line_MHz": 13.4}, "Cl1": {"Vzz_1e21_V_per_m2": -2.47, "asymmetry": 0.61, "Vzz_axis": "towards a neighbouring Pb", "isotope": "35Cl", "quadrupole_coupling_size_MHz": 4.89, "highest_NQR_line_MHz": 2.59}, "Cl2": {"Vzz_1e21_V_per_m2": 0.68, "asymmetry": 0.55, "Vzz_axis": "at 32° to its shortest bond (to Pb)", "isotope": "35Cl", "quadrupole_coupling_size_MHz": 1.34, "highest_NQR_line_MHz": 0.705}, "Cl3": {"Vzz_1e21_V_per_m2": -1.0, "asymmetry": 0.53, "Vzz_axis": "at 62° to its shortest bond (to Pb)", "isotope": "35Cl", "quadrupole_coupling_size_MHz": 1.97, "highest_NQR_line_MHz": 1.03}}}, "structure": {"cell": {"a": 8.495, "b": 4.54, "c": 11.975, "beta": 101.47}, "sites": [["Pb", "2e", 0.0875, 0.25, 0.3788], ["Pb", "2e", 0.2184, 0.25, 0.9117], ["Pb", "2e", 0.5883, 0.25, 0.3564], ["Sb", "2e", 0.1648, 0.25, 0.6462], ["Cl", "2e", 0.0055, 0.25, 0.1155], ["Cl", "2e", 0.5584, 0.25, 0.1116], ["Cl", "2e", 0.655, 0.25, 0.607]], "relaxed_in": "r²SCAN+rVV10", "starting_structure": "a calculated one from the Alexandria database"}, "ground_state": {"method": "r²SCAN+rVV10", "program": "dft", "energy_above_hull_meV_per_atom": 58, "magnetic_order": "none"}, "notes_on_the_results": {"notes": ["By Löwdin's projections, Cl1's p orbital along the axis of Vzz holds 1.85 electrons, and the two across it 1.82 each on average; Cl2's p orbital along the axis of Vzz holds 1.81 electrons, and the two across it 1.83 each on average; Cl3's p orbital along the axis of Vzz holds 1.83 electrons, and the two across it 1.81 each on average. These counts move charge from anions to cations, so they compare only between sites with like neighbours, and to about 0.03 electron. In our tests an imbalance of under 0.2 electron followed the gradient poorly."]}, "run_times": {"this_property": ["r²SCAN+rVV10 single point with electric field gradients (14 atoms, 80 k-points): 14 s on 16 vCPUs (Intel Xeon).", "r²SCAN+rVV10 single point (14 atoms, 80 k-points): 25 s on 16 vCPUs (Intel Xeon).", "Together these used 10 vCPU-minutes."]}}